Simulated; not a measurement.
{"formula": "Cu2ZnIn2S5", "space_group": "Cm", "property": "point defect", "of": {"defect": "Cr on Zn's site"}, "method": {"name": "r²SCAN supercell at one k-point, searched from several starting structures in PBEsol, corrected for its size, and set against HSE06's band edges", "program": "VASP 6.6.1, with our DFT code for the band edges and the permittivity, and pydefect 0.10.1 for the correction", "known_error": "Twenty-nine levels of Ti to Cu, nearly all in tetrahedral semiconductors, were 0.2 eV from measured ones on average, but both in gaps of over 3.5 eV were 0.8 too high; formation energies were 0.5 eV off for Schottky and Frenkel pairs, nearly all in halides, and a like calculation of neutral oxygen vacancies was 0.8 eV off."}, "notes": ["Charges from +4 to −2 were calculated, in a supercell of 50 atoms whose images lie 9.5 Å apart. There, at one mean-value k-point, away from Γ, VASP relaxed 39 defect structures with PBEsol, and then, with r²SCAN, the best at each charge that the defect held. A relaxation stops, often at its first step in the second functional, once it is predicted to gain under 4 meV more in the first or 8 meV in the second, and that gain is counted. One that runs out of steps may have up to 50 meV left. The size correction (after Kumagai and Oba) uses a static permittivity of 10.5 to 10.9 by axis, from our DFT code's perturbation theory with r²SCAN. That functional gives this crystal a direct gap of only 0.32 eV, so the permittivity is a rough one, from a coarse k-mesh that avoids the points of high symmetry.", "Where Cr has a partly filled d or f shell, its levels are less sure, since r²SCAN misplaces such a shell.", "The remaining notes are on the crystal's structure and ground state.", "r²SCAN puts Cu's and Ag's filled d levels too high, so such a compound's gap is typically 0.6 to 1.1 eV too narrow, and can close."], "caution": "Some of these results are doubtful; see the notes after them.", "values": {"host_band_gap_eV": 1.16, "stable_charges": [1, 0], "transition_levels": [{"charges": "+1/0", "above_valence_band_eV": 0.46, "below_conduction_band_eV": 0.7}], "formation_energy_with_fermi_level_at_valence_band_top_eV": {"+2": 0.67, "+1": 0.57, "0": 1.03, "-1": 2.36}, "formation_energy_with_fermi_level_in_mid_gap_eV": 1.03, "growth_for_these_energies": {"favours_the_defect": "most", "chemical_potentials_from_elements_at_0_K_eV": {"Cr": -1.04, "Zn": -0.81}, "in_equilibrium_with": ["the phases into which the crystal would decompose, in its place", "elemental Cu", "solid ZnS from the Materials Project", "solid CuInS₂ from the Materials Project", "solid InS from the Materials Project", "solid CuInCr₄S₈ (structure by analogy)"]}, "unpaired_electrons": {"+1": 3, "0": 4}, "capture_of_a_carrier": {"charge_before": 1, "captures": "electron", "zero_phonon_line_eV": 0.7, "relaxation_energy_eV": 0.15, "mean_phonon_energy_meV": 34, "huang_rhys_factor": 4.4, "classical_barrier_to_nonradiative_capture_eV": 0.49, "emission_peak_if_radiative_eV": 0.54, "emission_width_at_300_K_eV": 0.22}}, "structure": {"cell": {"a": 20.263, "b": 3.91, "c": 5.477, "beta": 105.68}, "sites": [["Cu", "2a", 0, 0, 0], ["Cu", "2a", 0.1998, 0, 0.2017], ["Zn", "2a", 0.4062, 0, 0.4154], ["In", "2a", 0.5965, 0, 0.6031], ["In", "2a", 0.8025, 0, 0.8183], ["S", "2a", 0.1005, 0, 0.3269], ["S", "2a", 0.3004, 0, 0.5311], ["S", "2a", 0.4963, 0, 0.7749], ["S", "2a", 0.7001, 0, 0.98], ["S", "2a", 0.9073, 0, 0.1755]], "relaxed_in": "r²SCAN", "starting_structure": "a calculated one from the Materials Project"}, "ground_state": {"method": "r²SCAN", "program": "our DFT code", "energy_above_hull_meV_per_atom": 12, "magnetic_order": "none"}, "notes_on_the_results": {"notes": ["Aligned by the mean electrostatic potential, HSE06's valence-band top lies 0.69 eV below r²SCAN's, and its conduction-band bottom 0.13 eV above r²SCAN's, whose gap is 0.33 eV with the supercell's settings. Unless it is said below, a deep level stays put while those edges move, so its depth changes by that edge's shift.", "No negative state was found to be stable in the gap (though the crossing (0/−1) lies only 0.17 eV inside the conduction band).", "At a charge of +1, with three unpaired electrons and 81% of the atoms' spin on one Cr, it has 4 S at 2.32 to 2.37 Å, where Zn had 4 S at 2.29 to 2.39 Å. At a charge of 0, with four unpaired electrons and 92% of the atoms' spin on one Cr, it has 4 S at 2.33 to 2.46 Å, where Zn had 4 S at 2.29 to 2.39 Å.", "These energies put the crystal 12 meV per atom above its competing phases of other formulas, which is within the functional's error, so it is taken as level with them, which narrows the chemical potentials' range or fixes them.", "At a charge of +1 the defect can capture an electron from the conduction-band bottom, which frees 0.70 eV. The atoms then move, by 2.5 amu^½ Å in mass-weighted distance, and give 0.15 eV to phonons, so the emission peaks at 0.54 eV. Of that relaxation, 0.06 eV is the correction for the cell's size, mostly for the ions' polarisation beyond it. The motion and its forces are only those within the cell. By the forces that set off that motion, the phonons' mean energy is 34 meV, and so the Huang–Rhys factor is 4.4. That makes the band 0.17 eV wide at half its height in the cold, and 0.22 eV at 300 K. The two states' parabolas cross 0.49 eV up, which is the classical barrier to capture without light. Any error in HSE06's gap passes into these energies. Stiff modes rule the phonons' mean energy, so the Huang–Rhys factor is a lower bound. This isn't the light of a transition within Cr's own d or f shells, which wasn't calculated. In our tests in GaN, this method's emission peaks were 0.15 to 0.9 eV too low.", "These numbers aren't settled, and are only for information. With the Fermi level at the valence-band top, the formation energy came out at 5.80 eV at a charge of +4.", "With the Fermi level at the valence-band top, the formation energy is 4.42 eV at a charge of −2. By these runs that charge is never stable, and in a larger cell the defect may not keep it.", "At a charge of +2, where it isn't stable, the last carriers may be the band's own, which only so small a cell holds near the defect. The level (+1/0) lies inside r²SCAN's own valence band, and would leave the gap if it moved with that edge to HSE06's. Only the nearest neighbours are listed, so longer bonds may be left out."]}, "run_times": {"this_property": ["Our DFT code, r²SCAN single point (10 atoms, 48 k-points): 11 s on 4 vCPUs (Intel Xeon 6975P-C).", "Our DFT code, HSE06 single point (10 atoms, 100 k-points): 2.9 min on 16 vCPUs (AMD EPYC).", "Our DFT code, r²SCAN single point with band energies (10 atoms, 100 k-points, bands at 4 k-points): 15 s on 4 vCPUs (AMD EPYC).", "Our DFT code, r²SCAN DFPT permittivity and Born charges with their ground state (10 atoms, 48 k-points): 2.2 min on 16 vCPUs (AMD EPYC).", "Our DFT code, r²SCAN DFPT Γ-point phonons with their ground state (10 atoms, 48 k-points): 14 min on 16 vCPUs (AMD EPYC).", "pydefect, finite-size charge corrections, 39 runs: 1 to 6 s each on 4 vCPUs, summing to 98 s.", "Its runs, timed or not, include those on the perfect crystal, and any on an element, but not those behind its hull of competing phases."]}}